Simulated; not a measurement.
{"formula": "Ag2TiSnS4", "space_group": "Pmn2_1", "property": "Mössbauer parameters", "of": {"nucleus": "119Sn"}, "method": {"name": "r²SCAN", "program": "dft", "known_error": "In our tests its isomer shifts missed 27 measured ones by 0.12 mm/s on average, and its splittings were typically a quarter off, and too large for tin(II)."}, "notes": ["The parameters are for atoms at rest. Velocities are for the γ ray of 23.87 keV. The splitting has the sign of eQVzz, for the excited level's tabulated quadrupole moment Q of −132 mb (Stone, IAEA, INDC(NDS)-0833, 2021).", "The isomer shift is against CaSnO₃ or SnO₂, from the density at the nucleus by a straight line that is fitted to the measured shifts of 27 sites. How well it ranks similar crystals hasn't been tested.", "Spin–orbit coupling is left out, which can move the gradients at and beside Sn. In our tests it moved some heavy elements' by next to nothing, and Bi's in Bi₂Se₃ by over half.", "The remaining notes are on the crystal's structure and ground state.", "r²SCAN puts Cu's and Ag's filled d levels too high, so such a compound's gap is typically 0.6 to 1.1 eV too narrow, and can close."], "values": {"sites": {"Sn": {"isomer_shift_mm_per_s": 3.59, "quadrupole_splitting_mm_per_s": 0.58, "Vzz_1e21_V_per_m2": -6.66, "asymmetry": 0.52, "Vzz_axis": "at 23° to its shortest bond (to S)"}}}, "structure": {"cell": {"a": 9.053, "b": 6.612, "c": 6.393}, "sites": [["Ag", "4b", 0.2527, 0.1995, 0], ["Ti", "2a", 0, 0.6622, 0.0112], ["Sn", "2a", 0, 0.2623, 0.4764], ["S", "2a", 0, 0.3382, 0.8866], ["S", "2a", 0, 0.6463, 0.3752], ["S", "4b", 0.2017, 0.8254, 0.8952]], "relaxed_in": "r²SCAN", "starting_structure": "a calculated one from the Alexandria database"}, "ground_state": {"method": "r²SCAN", "program": "dft", "energy_above_hull_meV_per_atom": 68, "magnetic_order": "none"}, "notes_on_the_results": {"notes": ["By Löwdin's projections, Sn's valence shell holds 1.83 s and 1.65 p electrons, of which the p orbital along the axis of Vzz holds 0.59 electrons, and the two across it 0.53 each on average. These counts move charge from anions to cations, so they compare only between sites with like neighbours, and to about 0.03 electron. In our tests an imbalance of under 0.2 electron followed the gradient poorly. In a few test crystals an s electron was worth about +3.6 mm/s of shift, and a p electron −0.4."]}, "run_times": {"this_property": ["r²SCAN single point with electric field gradients (16 atoms, 96 k-points): 30 s on 4 vCPUs (AMD EPYC).", "r²SCAN single point (16 atoms, 96 k-points): 48 s on 4 vCPUs (AMD EPYC).", "Together these used 5.2 vCPU-minutes."]}}